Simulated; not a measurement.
{"formula": "KCuF3", "space_group": "I4/mcm", "property": "relaxed structure and ground state", "method": {"name": "PBE0", "program": "dft", "in_general": "The crystal is relaxed with density functional theory in a plane-wave PAW code, using PBE0, a hybrid functional with a quarter of exact exchange, with spin. DFT starts from a learned potential's guess (PET-MAD or PET-OMat) where that lies near the starting structure, and from the starting structure too where the guess goes far. A few collinear magnetic orders are tried wherever a moment survives, and the relaxation keeps the starting symmetry unless such an order lowers it. All this is at 0 K, for perfectly ordered crystals, without zero-point energy, spin–orbit coupling, a Hubbard U or long-range dispersion forces. Here r²SCAN relaxes each crystal first and searches its magnetic orders. PBE0 then relaxes it again on a coarser k-mesh, and its energy is corrected to the usual mesh by the change that r²SCAN shows between the two. In HSE06, where we tested it, that leaves an error of about 2 meV per atom in an insulator, and up to 20 in a metal. Where both functionals give a crystal no moments and a gap of over 0.15 eV, and r²SCAN shows that the coarser mesh displaces its structure, that is corrected in the same way."}, "structure": {"cell": {"a": 5.936, "c": 7.837}, "sites": [["K", "4a", 0, 0, 0.25], ["Cu", "4d", 0, 0.5, 0], ["F", "4b", 0, 0.5, 0.25], ["F", "8h", 0.224, 0.724, 0]], "relaxed_in": "PBE0", "starting_structure": "a measured one from the Crystallography Open Database", "before_relaxation": {"space_group": "I4/mcm", "cell": {"a": 5.86, "c": 7.853}, "sites": [["K", "4a", 0, 0, 0.25], ["Cu", "4d", 0, 0.5, 0], ["F", "4b", 0, 0.5, 0.25], ["F", "8h", 0.223, 0.723, 0]]}}, "values": {"volume_Å3_per_atom": 13.81, "density_g_per_cm3": 3.84, "formation_energy_eV_per_atom": -2.334, "band_gap_eV": 5.38, "least_direct_gap_eV": 5.41, "magnetic_order": "antiferromagnetic", "net_spin_moment_μB_per_formula_unit": 0.0, "largest_atomic_spin_moment_μB": 0.81}, "measured": ["Measured at an unlisted temperature: a = 5.860 Å and c = 7.853 Å (Physics and Chemistry of Minerals 23, 141, 1996; COD 9006349). The relaxed volume is 2.4% larger. In the measured cell, the relaxed fractional coordinates put every atom within 0.01 Å of its measured place."], "notes_on_the_results": {"notes": ["Relaxed KCuF₃: space group I4/mcm, 10 atoms in the primitive cell, 13.81 Å³ per atom, 3.84 g/cm³", "Neighbours: K has 12 F (8 at 2.88 and 4 at 2.97 Å) [KF₁₂ cuboctahedron]. Cu has 6 F (2 at 1.88, 2 at 1.96 and 2 at 2.32 Å) [CuF₆ octahedron, uneven bonds]. F1 has 2 Cu at 1.96 Å (180° apart) and 4 K at 2.97 Å. F2 has 2 Cu at 1.88 and 2.32 Å (180° apart) and 4 K at 2.88 Å. The shortest K–Cu distance is 3.56 Å, K–K 3.92 Å and Cu–Cu 3.92 Å.", "Formation energy: −2.334 eV per atom, from bcc K (space group Im-3m), fcc Cu (space group Fm-3m) and F₂ molecules.", "Magnetism: antiferromagnetic, with no net moment. Spins are opposed in all of the Cu–Cu pairs at 3.92 Å and in none at 4.20 Å. The spins form alternating (001) layers, 3.9 Å apart. The pairs that F bridges at over 140° are Cu–F–Cu at 3.92 Å (180°), all opposed; and Cu–F–Cu at 4.20 Å (180°), all parallel. The moments within atomic spheres, whose radii are about 0.4 of each atom's shortest bond and so grow with it, are Cu ±0.81, F2 ±0.04 μB. r²SCAN searched the magnetic orders from eight collinear starts, and its best with opposed spins was then relaxed in PBE0, as were parallel spins. In PBE0 it lies 27 meV per Cu below them. In r²SCAN itself, the best order with opposed spins lies 52 meV per Cu below parallel spins.", "r²SCAN had relaxed the crystal to 13.27 Å³ per atom.", "Band gap (PBE0): 5.38 eV, indirect. The least direct gap is 5.41 eV. That is in the zone of the magnetic cell, which is twice as large as the crystal's primitive cell and folds its bands. On this structure r²SCAN's gap is 1.44 eV, and its least direct gap is 1.53 eV."]}, "run_times": {"this_calculation": ["r²SCAN single point, 15 runs: from 6 s (10 atoms, 108 k-points, spin-polarised, light settings) to 17 s (10 atoms, 8×8×8 k-mesh, spin-polarised) on 4 vCPUs, summing to 2.7 min.", "r²SCAN single point, 3 runs (20 atoms, spin-polarised): from 8 s to 12 s (both of those: 150 k-points) on 16 vCPUs (AMD EPYC), summing to 31 s.", "r²SCAN relaxation, 2 runs (spin-polarised): 8 s (20 atoms, 36 k-points, 6 steps) and 12 s (10 atoms, 7×7×7 k-mesh, 8 steps) on 16 vCPUs (AMD EPYC).", "PBE0 single point, 2 runs (spin-polarised): 22 s (10 atoms, 4×4×4 k-mesh) and 47 s (20 atoms, 32 k-points) on 16 vCPUs (Intel Xeon).", "PBEsol+U single point, 4 runs (spin-polarised): from 5 s (10 atoms, 16 k-points) to 7 s (20 atoms, 8 k-points) on 4 vCPUs (Intel Xeon), summing to 24 s.", "PBEsol+U search for the lowest filling of the orbitals, 2 runs (spin-polarised, light settings): 4 s (10 atoms, 16 k-points) and 9 s (20 atoms, 8 k-points) on 4 vCPUs (Intel Xeon).", "PBE0 single point, 2 runs (spin-polarised): 46 s (10 atoms, 4×4×4 k-mesh) and 3.4 min (20 atoms, 32 k-points) on 16 vCPUs (Intel Xeon).", "PBE0 relaxation, 2 runs (spin-polarised, 6 steps): 1.8 min (20 atoms, 32 k-points) and 2.3 min (10 atoms, 4×4×4 k-mesh) on 16 vCPUs (Intel Xeon).", "r²SCAN single point with band energies, 3 runs (20 atoms, 150 k-points, spin-polarised): from 8 s (bands at 34 k-points) to 15 s (bands at 44 k-points) on 16 vCPUs (AMD EPYC), summing to 32 s.", "PBE0 single point with band energies (20 atoms, 32 k-points, bands at 2 k-points, spin-polarised): 80 s on 16 vCPUs (Intel Xeon).", "Together these used 3.5 vCPU-hours."]}}